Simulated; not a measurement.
{"material": "amorphous Mg₀.₉Er₀.₁O₁.₀₅ on Si", "family": "amorphous insulators on silicon, germanium and other cubic channels", "design": {"channel": "Si", "host": "Mg", "guest": "Er", "share": 0.1, "nitrogen": 0}, "what": "one periodic stack of amorphous Mg₀.₉Er₀.₁O₁.₀₅ and Si(001), with two interfaces", "formula": "Er6Mg58O83Si88", "method": "A stack is periodic, with two abrupt interfaces on Si(001), and has no native oxide, interlayer, hydrogen or fixed charge. The insulator has just enough extra anions to take the electrons of the faces' cut bonds. The insulator was melted and quenched between the faces by the learned potential PET-MAD, with every mass set to 25 u, under restraints that keep the channel whole, its back bonds free of anions, the anions apart and the film unpolarised. Then r²SCAN relaxed it for up to about eight steps at one k-point, with the channel's inner planes held, and lined up the two sides by the potentials at their atoms. The insulator's edges are medians over 6 cells of the glass alone, which PET-MAD quenched and r²SCAN relaxed. They are from PBE0 with 1/ε∞ of exact exchange, in one snapshot of PET-MAD's zero-point and 300 K vibrations. The channel's edges are HSE06's at r²SCAN's lattice, with the valence edge raised as spin–orbit coupling raises r²SCAN's. The code is our DFT code, but for the channel's lattice and spin–orbit shift and the glass's ε∞, which are VASP's.", "check_against_measurements": {"summary": "This method failed its check, against internal photoemission from one group on 12 channels and photoemission from seven groups on silicon. Between channels, a change in the insulator's conduction edge over the channel's valence edge was 0.68 eV off (root mean square), where 0.5 was allowed and predicting no change gives 0.70. A change of insulator was 0.69 eV off for electrons, against 0.64, and 0.87 for holes, against 0.92. Without silica, both were about twice as far off as predicting no change. Against internal photoemission, the conduction edges of insulators other than silica lay 0.5 eV too low on silicon, on average, and 0.5 eV too high on germanium. Barriers for holes were 0.7 eV too high on average, and Al₂O₃'s and HfO₂'s on silicon 0.9 to 2.3 eV too high. Nine of the alloy channels weren't compared, SiGe among them. The channel's gap, which the barrier for electrons subtracts, is unchecked, as are the density, the permittivity and the bonds.", "properties": {}}, "known_limit": "Where our DFT code holds a lanthanide's 4f shell in the core, it uses pslibrary's PAW files with an added f projector. That projector was set by agreement with VASP, so a repeat in VASP isn't wholly independent.", "caveats": ["The potential feels no long-range field, and it sets where the ions near the interface end up, and so the interface's dipole. Melting eight pairs again in r²SCAN moved their mean barriers by up to 0.7 eV, and the standard errors leave that out.", "A stack has a gap if r²SCAN gives it over 0.3 eV at its one k-point. The others are averaged in, and the mean is unsound if they are the majority.", "The learned potential treated Er as Y. DFT has Er with its 4f shell in the core, so the edges leave out any 4f levels.", "By our own rule, a cell is partly crystallised if its cations' strongest Bragg peak is over half a perfect crystal's. Glassy ones have 0.15 to 0.4 of it, and some lie between.", "The hybrid's gaps of these glasses can miss those of real films by about 2 eV either way. Silica's is 9.9 eV against a measured 8.9 (Afanas'ev and Stesmans, 2000)."], "against_photoemission": "This very pair wasn't compared. In the check's MgO on Si, the insulator's conduction edge over the channel's valence edge is 0.80 eV below one group's measured value, and the barrier for holes is 0.31 eV above what follows from that group's gap of the insulator. This design may miss by another amount.", "this_stack": {"electron_barrier_ev": 1.351, "hole_barrier_ev": 3.259, "r2scan_gap_at_one_k_point_ev": 1.268}, "mean_of_all_stacks": {"electron_barrier_ev": 1.345, "hole_barrier_ev": 3.266, "percent_with_a_gap": 100.0}, "partly_crystallised": false, "strongest_bragg_peak_of_the_cations": 0.175, "mean_atom_of_the_channel_faces": {"bonds_to_insulator_anions": 2.062, "bonds_to_insulator_cations": 0.125, "bonds_along_the_face": 0.0, "share_with_under_four_bonds": 0.0}, "largest_force_left_ev_angstrom": 0.112, "quench_ps": 14.4, "structure_from_learned_potential": {"lattice_angstrom": [[10.88, 0.0, 0.0], [0.0, 10.88, 0.0], [0.0, 0.0, 31.015]], "sites_fractional": [["Si", 0.9742, 0.9818, 0.4377], ["Si", 0.263, 0.2677, 0.4446], ["Si", 0.0104, 0.5055, 0.4321], ["Si", 0.2162, 0.7271, 0.4408], ["Si", 0.5218, 0.0025, 0.4395], ["Si", 0.7292, 0.2219, 0.4425], ["Si", 0.469, 0.4793, 0.4411], ["Si", 0.7736, 0.7647, 0.4317], ["Si", 0.1298, 0.3662, 0.3941], ["Si", 0.3724, 0.1213, 0.4005], ["Si", 0.1206, 0.8743, 0.3958], ["Si", 0.3682, 0.6251, 0.3974], ["Si", 0.6212, 0.3721, 0.4], ["Si", 0.8699, 0.1254, 0.395], ["Si", 0.627, 0.8729, 0.3915], ["Si", 0.8761, 0.6207, 0.3901], ["Si", 0.9983, 0.2478, 0.3513], ["Si", 0.2502, 0.0001, 0.3532], ["Si", 0.0011, 0.7509, 0.3493], ["Si", 0.249, 0.4994, 0.3509], ["Si", 0.498, 0.2464, 0.3536], ["Si", 0.7498, 0.0014, 0.3493], ["Si", 0.4954, 0.7467, 0.3516], ["Si", 0.7432, 0.4941, 0.3517], ["Si", 0.125, 0.125, 0.3069], ["Si", 0.375, 0.375, 0.3069], ["Si", 0.125, 0.625, 0.3069], ["Si", 0.375, 0.875, 0.3069], ["Si", 0.625, 0.125, 0.3069], ["Si", 0.875, 0.375, 0.3069], ["Si", 0.625, 0.625, 0.3069], ["Si", 0.875, 0.875, 0.3069], ["Si", 0.0, 0.0, 0.2631], ["Si", 0.25, 0.25, 0.2631], ["Si", 0.0, 0.5, 0.2631], ["Si", 0.25, 0.75, 0.2631], ["Si", 0.5, 0.0, 0.2631], ["Si", 0.75, 0.25, 0.2631], ["Si", 0.5, 0.5, 0.2631], ["Si", 0.75, 0.75, 0.2631], ["Si", 0.125, 0.375, 0.2192], ["Si", 0.375, 0.125, 0.2192], ["Si", 0.125, 0.875, 0.2192], ["Si", 0.375, 0.625, 0.2192], ["Si", 0.625, 0.375, 0.2192], ["Si", 0.875, 0.125, 0.2192], ["Si", 0.625, 0.875, 0.2192], ["Si", 0.875, 0.625, 0.2192], ["Si", 0.0, 0.25, 0.1754], ["Si", 0.25, 0.0, 0.1754], ["Si", 0.0, 0.75, 0.1754], ["Si", 0.25, 0.5, 0.1754], ["Si", 0.5, 0.25, 0.1754], ["Si", 0.75, 0.0, 0.1754], ["Si", 0.5, 0.75, 0.1754], ["Si", 0.75, 0.5, 0.1754], ["Si", 0.125, 0.125, 0.1315], ["Si", 0.375, 0.375, 0.1315], ["Si", 0.125, 0.625, 0.1315], ["Si", 0.375, 0.875, 0.1315], ["Si", 0.625, 0.125, 0.1315], ["Si", 0.875, 0.375, 0.1315], ["Si", 0.625, 0.625, 0.1315], ["Si", 0.875, 0.875, 0.1315], ["Si", 0.0047, 0.9976, 0.0866], ["Si", 0.248, 0.2528, 0.0854], ["Si", 0.9977, 0.5035, 0.0862], ["Si", 0.2556, 0.7475, 0.0871], ["Si", 0.4941, 0.0053, 0.0874], ["Si", 0.7482, 0.2524, 0.0872], ["Si", 0.4962, 0.5039, 0.0858], ["Si", 0.7458, 0.7543, 0.0863], ["Si", 0.1267, 0.3818, 0.0409], ["Si", 0.3695, 0.1269, 0.0399], ["Si", 0.138, 0.8755, 0.0428], ["Si", 0.3825, 0.6341, 0.0387], ["Si", 0.6215, 0.3812, 0.042], ["Si", 0.878, 0.1246, 0.0447], ["Si", 0.6161, 0.8802, 0.0441], ["Si", 0.8713, 0.6321, 0.0412], ["Si", 0.9763, 0.2714, 0.0015], ["Si", 0.2733, 0.9789, 0.993], ["Si", 0.023, 0.7396, 0.0008], ["Si", 0.228, 0.5322, 0.9967], ["Si", 0.5192, 0.2328, 0.9993], ["Si", 0.7316, 0.0209, 0.0023], ["Si", 0.5025, 0.7669, 0.9895], ["Si", 0.7643, 0.4871, 0.9972], ["Mg", 0.99, 0.4585, 0.6742], ["O", 0.5195, 0.9924, 0.7964], ["O", 0.3966, 0.8968, 0.9775], ["O", 0.4224, 0.8885, 0.6098], ["O", 0.1173, 0.6304, 0.9843], ["Mg", 0.6105, 0.9018, 0.8446], ["Mg", 0.3454, 0.9939, 0.7752], ["O", 0.9541, 0.9388, 0.6561], ["O", 0.7891, 0.7476, 0.8862], ["O", 0.9701, 0.7422, 0.536], ["O", 0.829, 0.7288, 0.6191], ["Mg", 0.0985, 0.9293, 0.6097], ["O", 0.8452, 0.4513, 0.6376], ["Mg", 0.5967, 0.3629, 0.8704], ["O", 0.8904, 0.1716, 0.6805], ["O", 0.4309, 0.1533, 0.647], ["Mg", 0.108, 0.1472, 0.9167], ["O", 0.6604, 0.0321, 0.7187], ["O", 0.5819, 0.7467, 0.5523], ["Mg", 0.1327, 0.4518, 0.9005], ["O", 0.4246, 0.4749, 0.7809], ["O", 0.502, 0.7359, 0.7488], ["O", 0.7286, 0.2448, 0.8926], ["Mg", 0.6713, 0.0936, 0.7782], ["Mg", 0.3718, 0.3596, 0.9206], ["O", 0.5296, 0.7429, 0.8543], ["Mg", 0.0695, 0.884, 0.5236], ["O", 0.2165, 0.562, 0.8552], ["O", 0.2333, 0.847, 0.7897], ["O", 0.1794, 0.2191, 0.689], ["O", 0.7616, 0.0022, 0.8299], ["O", 0.6326, 0.1328, 0.9899], ["Mg", 0.1121, 0.8618, 0.9153], ["Mg", 0.1865, 0.7387, 0.8393], ["O", 0.6076, 0.6055, 0.6433], ["Er", 0.3792, 0.8118, 0.546], ["Mg", 0.9763, 0.7626, 0.6582], ["Mg", 0.2681, 0.2534, 0.8425], ["Mg", 0.9388, 0.2212, 0.7402], ["O", 0.2117, 0.0035, 0.6482], ["Mg", 0.7993, 0.808, 0.9476], ["Mg", 0.8943, 0.6164, 0.576], ["Mg", 0.2671, 0.52, 0.6937], ["O", 0.0174, 0.029, 0.485], ["O", 0.7624, 0.5095, 0.551], ["O", 0.1548, 0.4581, 0.6448], ["O", 0.7121, 0.7155, 0.4754], ["O", 0.9554, 0.4682, 0.4785], ["Mg", 0.6779, 0.4575, 0.6055], ["Er", 0.0967, 0.9933, 0.8128], ["O", 0.9941, 0.2376, 0.9511], ["Mg", 0.8448, 0.9127, 0.5925], ["Mg", 0.4458, 0.0856, 0.8469], ["Mg", 0.6011, 0.0908, 0.52], ["Mg", 0.2644, 0.305, 0.6447], ["Mg", 0.3154, 0.0852, 0.6906], ["O", 0.5042, 0.4316, 0.5796], ["O", 0.6163, 0.1203, 0.4544], ["O", 0.4876, 0.2565, 0.9488], ["Mg", 0.3984, 0.4859, 0.5346], ["Mg", 0.8772, 0.8972, 0.864], ["O", 0.0525, 0.5157, 0.5641], ["O", 0.6537, 0.2805, 0.6332], ["O", 0.9462, 0.629, 0.6961], ["O", 0.6937, 0.5041, 0.8386], ["Mg", 0.0501, 0.6055, 0.5104], ["O", 0.2722, 0.0812, 0.8264], ["Mg", 0.6321, 0.1137, 0.9244], ["Mg", 0.6693, 0.8536, 0.5123], ["O", 0.7411, 0.5008, 0.945], ["Mg", 0.8611, 0.3814, 0.5237], ["Mg", 0.7775, 0.5919, 0.6743], ["Mg", 0.5028, 0.2642, 0.5981], ["Mg", 0.6467, 0.6038, 0.5186], ["Er", 0.6149, 0.6313, 0.9084], ["O", 0.8676, 0.3756, 0.9923], ["O", 0.1944, 0.0093, 0.9485], ["O", 0.2169, 0.2317, 0.5862], ["Er", 0.5473, 0.2588, 0.6937], ["O", 0.1991, 0.5938, 0.7473], ["O", 0.5072, 0.5365, 0.4876], ["O", 0.5256, 0.9962, 0.8917], ["O", 0.1386, 0.7606, 0.6289], ["O", 0.0666, 0.0935, 0.7518], ["O", 0.114, 0.6127, 0.4493], ["Er", 0.7782, 0.4261, 0.7725], ["O", 0.3289, 0.6175, 0.5714], ["O", 0.99, 0.0004, 0.5674], ["O", 0.6951, 0.9386, 0.6292], ["O", 0.2636, 0.4911, 0.9468], ["O", 0.4086, 0.4102, 0.6711], ["O", 0.5118, 0.9396, 0.4879], ["O", 0.9221, 0.2624, 0.5686], ["Mg", 0.0177, 0.5755, 0.7496], ["Mg", 0.0764, 0.3494, 0.5848], ["Mg", 0.645, 0.7641, 0.6129], ["O", 0.8785, 0.2567, 0.8013], ["O", 0.9958, 0.0693, 0.8717], ["O", 0.9319, 0.5457, 0.8024], ["Mg", 0.3122, 0.7506, 0.7414], ["Mg", 0.8633, 0.5855, 0.8584], ["O", 0.4548, 0.2627, 0.8452], ["Mg", 0.8351, 0.2683, 0.63], ["O", 0.6753, 0.5474, 0.7306], ["Mg", 0.7938, 0.0129, 0.6765], ["O", 0.4902, 0.1158, 0.5657], ["O", 0.6483, 0.738, 0.971], ["O", 0.1715, 0.3386, 0.7997], ["Mg", 0.437, 0.5535, 0.6233], ["O", 0.8695, 0.8741, 0.4466], ["Mg", 0.0042, 0.3829, 0.8214], ["O", 0.449, 0.7052, 0.9425], ["Mg", 0.5393, 0.9075, 0.7347], ["O", 0.7625, 0.9834, 0.9519], ["O", 0.3634, 0.3788, 0.4589], ["Mg", 0.8425, 0.1565, 0.8525], ["O", 0.2009, 0.2216, 0.4875], ["O", 0.2143, 0.2871, 0.8988], ["O", 0.3776, 0.1824, 0.7448], ["Mg", 0.8845, 0.1069, 0.5315], ["Mg", 0.1523, 0.1215, 0.5352], ["Mg", 0.2555, 0.4981, 0.7977], ["O", 0.7436, 0.9953, 0.5379], ["Mg", 0.5261, 0.6124, 0.702], ["O", 0.6322, 0.2724, 0.7606], ["Mg", 0.8537, 0.3524, 0.9242], ["O", 0.3634, 0.9222, 0.7151], ["O", 0.2358, 0.7727, 0.49], ["O", 0.4769, 0.4879, 0.8932], ["O", 0.2269, 0.96, 0.5533], ["O", 0.9617, 0.4388, 0.8824], ["Er", 0.5493, 0.6132, 0.8014], ["Mg", 0.1691, 0.603, 0.6024], ["Mg", 0.3358, 0.6183, 0.9022], ["Mg", 0.5455, 0.0189, 0.6171], ["Mg", 0.0583, 0.0796, 0.6808], ["Mg", 0.4113, 0.8662, 0.9117], ["O", 0.7824, 0.2422, 0.4911], ["O", 0.9569, 0.3992, 0.7327], ["O", 0.3615, 0.6645, 0.6758], ["O", 0.0376, 0.8307, 0.8536], ["Mg", 0.3176, 0.0663, 0.5975], ["O", 0.9783, 0.8064, 0.956], ["Mg", 0.3026, 0.8339, 0.6544], ["Mg", 0.1973, 0.2294, 0.7501], ["Mg", 0.4666, 0.3022, 0.7837], ["O", 0.2621, 0.7893, 0.8934]]}, "structure_after_r2scan": {"lattice_angstrom": [[10.88, 0.0, 0.0], [0.0, 10.88, 0.0], [0.0, 0.0, 31.015]], "sites_fractional": [["Si", 0.9767, 0.9823, 0.4378], ["Si", 0.2648, 0.2682, 0.4449], ["Si", 0.0134, 0.5078, 0.4326], ["Si", 0.22, 0.7282, 0.4412], ["Si", 0.5237, 0.0014, 0.4401], ["Si", 0.73, 0.2218, 0.4425], ["Si", 0.4703, 0.4798, 0.4413], ["Si", 0.7776, 0.7655, 0.4327], ["Si", 0.1309, 0.3667, 0.3948], ["Si", 0.3735, 0.1201, 0.4013], ["Si", 0.1229, 0.8744, 0.3962], ["Si", 0.3702, 0.6253, 0.3975], ["Si", 0.6225, 0.3728, 0.4004], ["Si", 0.8718, 0.1256, 0.3954], ["Si", 0.6291, 0.8716, 0.3924], ["Si", 0.878, 0.6211, 0.3907], ["Si", 0.9992, 0.2489, 0.3513], ["Si", 0.2508, 0.0005, 0.353], ["Si", 0.0021, 0.7515, 0.3495], ["Si", 0.2493, 0.4998, 0.351], ["Si", 0.4986, 0.2461, 0.3538], ["Si", 0.7503, 0.0014, 0.3497], ["Si", 0.4969, 0.7474, 0.3516], ["Si", 0.7445, 0.495, 0.3517], ["Si", 0.125, 0.125, 0.3069], ["Si", 0.375, 0.375, 0.3069], ["Si", 0.125, 0.625, 0.3069], ["Si", 0.375, 0.875, 0.3069], ["Si", 0.625, 0.125, 0.3069], ["Si", 0.875, 0.375, 0.3069], ["Si", 0.625, 0.625, 0.3069], ["Si", 0.875, 0.875, 0.3069], ["Si", 0.0, 0.0, 0.2631], ["Si", 0.25, 0.25, 0.2631], ["Si", 0.0, 0.5, 0.2631], ["Si", 0.25, 0.75, 0.2631], ["Si", 0.5, 0.0, 0.2631], ["Si", 0.75, 0.25, 0.2631], ["Si", 0.5, 0.5, 0.2631], ["Si", 0.75, 0.75, 0.2631], ["Si", 0.125, 0.375, 0.2192], ["Si", 0.375, 0.125, 0.2192], ["Si", 0.125, 0.875, 0.2192], ["Si", 0.375, 0.625, 0.2192], ["Si", 0.625, 0.375, 0.2192], ["Si", 0.875, 0.125, 0.2192], ["Si", 0.625, 0.875, 0.2192], ["Si", 0.875, 0.625, 0.2192], ["Si", 0.0, 0.25, 0.1754], ["Si", 0.25, 0.0, 0.1754], ["Si", 0.0, 0.75, 0.1754], ["Si", 0.25, 0.5, 0.1754], ["Si", 0.5, 0.25, 0.1754], ["Si", 0.75, 0.0, 0.1754], ["Si", 0.5, 0.75, 0.1754], ["Si", 0.75, 0.5, 0.1754], ["Si", 0.125, 0.125, 0.1315], ["Si", 0.375, 0.375, 0.1315], ["Si", 0.125, 0.625, 0.1315], ["Si", 0.375, 0.875, 0.1315], ["Si", 0.625, 0.125, 0.1315], ["Si", 0.875, 0.375, 0.1315], ["Si", 0.625, 0.625, 0.1315], ["Si", 0.875, 0.875, 0.1315], ["Si", 0.0052, 0.9968, 0.088], ["Si", 0.2494, 0.2521, 0.0863], ["Si", 0.9984, 0.502, 0.0861], ["Si", 0.2578, 0.7465, 0.0872], ["Si", 0.4958, 0.0032, 0.0878], ["Si", 0.7493, 0.2504, 0.0878], ["Si", 0.4982, 0.5016, 0.0861], ["Si", 0.7474, 0.7512, 0.0867], ["Si", 0.1285, 0.3789, 0.0415], ["Si", 0.3712, 0.1269, 0.0413], ["Si", 0.1372, 0.8766, 0.0446], ["Si", 0.3853, 0.6307, 0.0389], ["Si", 0.6238, 0.3775, 0.0425], ["Si", 0.8777, 0.1202, 0.0461], ["Si", 0.617, 0.875, 0.0449], ["Si", 0.8699, 0.6275, 0.0407], ["Si", 0.9796, 0.2639, 0.0039], ["Si", 0.2742, 0.9794, 0.9958], ["Si", 0.0249, 0.7388, 0.0034], ["Si", 0.2293, 0.5313, 0.9983], ["Si", 0.5232, 0.228, 0.0003], ["Si", 0.7328, 0.0139, 0.0043], ["Si", 0.5107, 0.7586, 0.9911], ["Si", 0.7662, 0.4779, 0.9964], ["Mg", 0.9925, 0.4536, 0.675], ["O", 0.5274, 0.998, 0.7976], ["O", 0.3956, 0.894, 0.9826], ["O", 0.4282, 0.8927, 0.6093], ["O", 0.1201, 0.6311, 0.9876], ["Mg", 0.6068, 0.8971, 0.8441], ["Mg", 0.3517, 0.0016, 0.7751], ["O", 0.9628, 0.9335, 0.6556], ["O", 0.8072, 0.7068, 0.8907], ["O", 0.9786, 0.7439, 0.5393], ["O", 0.8347, 0.7257, 0.6215], ["Mg", 0.1072, 0.9242, 0.6097], ["O", 0.8475, 0.4506, 0.6384], ["Mg", 0.6003, 0.3528, 0.8732], ["O", 0.8929, 0.1649, 0.6778], ["O", 0.4353, 0.1601, 0.6474], ["Mg", 0.1218, 0.1599, 0.9163], ["O", 0.6994, 0.9926, 0.7276], ["O", 0.5862, 0.7468, 0.5537], ["Mg", 0.1384, 0.4552, 0.8987], ["O", 0.4252, 0.4693, 0.7833], ["O", 0.5039, 0.7301, 0.7519], ["O", 0.733, 0.227, 0.8941], ["Mg", 0.6881, 0.099, 0.7771], ["Mg", 0.3769, 0.3653, 0.9242], ["O", 0.5595, 0.7277, 0.8517], ["Mg", 0.0769, 0.8841, 0.5233], ["O", 0.2192, 0.5713, 0.8561], ["O", 0.2357, 0.8532, 0.7905], ["O", 0.1813, 0.2212, 0.6874], ["O", 0.7718, 0.9746, 0.8372], ["O", 0.6338, 0.1252, 0.9906], ["Mg", 0.1161, 0.8642, 0.9188], ["Mg", 0.1915, 0.7505, 0.8411], ["O", 0.6118, 0.6076, 0.645], ["Er", 0.3857, 0.8166, 0.5459], ["Mg", 0.9835, 0.7575, 0.6607], ["Mg", 0.2764, 0.2534, 0.8432], ["Mg", 0.9339, 0.207, 0.7377], ["O", 0.2189, 0.0029, 0.6485], ["Mg", 0.8064, 0.7933, 0.9494], ["Mg", 0.898, 0.6146, 0.5776], ["Mg", 0.2647, 0.5307, 0.6927], ["O", 0.021, 0.0293, 0.4853], ["O", 0.7653, 0.5102, 0.5518], ["O", 0.1562, 0.4616, 0.6446], ["O", 0.7183, 0.7164, 0.477], ["O", 0.9565, 0.4703, 0.479], ["Mg", 0.6799, 0.4617, 0.606], ["Er", 0.1036, 0.0082, 0.8137], ["O", 0.999, 0.2197, 0.9545], ["Mg", 0.855, 0.9124, 0.5939], ["Mg", 0.452, 0.084, 0.8485], ["Mg", 0.61, 0.0949, 0.5199], ["Mg", 0.2655, 0.3096, 0.6442], ["Mg", 0.3214, 0.0876, 0.691], ["O", 0.5039, 0.4378, 0.5803], ["O", 0.6175, 0.1198, 0.4544], ["O", 0.4894, 0.2549, 0.9504], ["Mg", 0.3995, 0.494, 0.535], ["Mg", 0.8714, 0.8405, 0.8573], ["O", 0.0563, 0.5149, 0.564], ["O", 0.6529, 0.2883, 0.6333], ["O", 0.9501, 0.6229, 0.6994], ["O", 0.6956, 0.4767, 0.8367], ["Mg", 0.0508, 0.6066, 0.5109], ["O", 0.2806, 0.0796, 0.829], ["Mg", 0.6392, 0.0973, 0.9255], ["Mg", 0.6727, 0.8545, 0.5135], ["O", 0.7381, 0.4827, 0.9442], ["Mg", 0.8614, 0.3812, 0.5234], ["Mg", 0.7819, 0.5899, 0.6761], ["Mg", 0.5057, 0.2681, 0.5964], ["Mg", 0.6496, 0.6045, 0.5189], ["Er", 0.6187, 0.6242, 0.9096], ["O", 0.872, 0.3677, 0.9926], ["O", 0.2039, 0.0115, 0.949], ["O", 0.2209, 0.2329, 0.5865], ["Er", 0.5385, 0.2821, 0.691], ["O", 0.1997, 0.5918, 0.7483], ["O", 0.5092, 0.5384, 0.4879], ["O", 0.5255, 0.9886, 0.8933], ["O", 0.1454, 0.7575, 0.6314], ["O", 0.0723, 0.0951, 0.7517], ["O", 0.117, 0.6145, 0.4505], ["Er", 0.7811, 0.4102, 0.772], ["O", 0.3324, 0.6264, 0.5717], ["O", 0.9989, 0.0028, 0.5681], ["O", 0.7013, 0.9393, 0.63], ["O", 0.2662, 0.4969, 0.9481], ["O", 0.4064, 0.4203, 0.6714], ["O", 0.5144, 0.9397, 0.4891], ["O", 0.9235, 0.263, 0.5685], ["Mg", 0.0194, 0.5567, 0.7528], ["Mg", 0.0791, 0.3487, 0.5838], ["Mg", 0.6523, 0.7656, 0.614], ["O", 0.8507, 0.2238, 0.7966], ["O", 0.025, 0.1432, 0.8604], ["O", 0.9313, 0.519, 0.8048], ["Mg", 0.317, 0.7539, 0.7436], ["Mg", 0.8598, 0.5456, 0.8608], ["O", 0.4647, 0.2585, 0.8449], ["Mg", 0.8347, 0.2674, 0.6295], ["O", 0.6755, 0.5405, 0.7331], ["Mg", 0.804, 0.0017, 0.6779], ["O", 0.4973, 0.1186, 0.5655], ["O", 0.6565, 0.719, 0.9738], ["O", 0.1727, 0.3357, 0.8013], ["Mg", 0.4398, 0.5638, 0.6234], ["O", 0.873, 0.8749, 0.4482], ["Mg", 0.0045, 0.3286, 0.8281], ["O", 0.4592, 0.7139, 0.9415], ["Mg", 0.5512, 0.9008, 0.7391], ["O", 0.7626, 0.9691, 0.9547], ["O", 0.365, 0.3796, 0.4592], ["Mg", 0.8431, 0.1354, 0.8536], ["O", 0.2033, 0.2232, 0.4883], ["O", 0.2276, 0.2958, 0.8997], ["O", 0.3736, 0.1836, 0.7453], ["Mg", 0.8901, 0.1057, 0.5318], ["Mg", 0.1566, 0.1204, 0.5356], ["Mg", 0.2552, 0.4978, 0.7992], ["O", 0.7487, 0.9954, 0.5393], ["Mg", 0.5284, 0.6143, 0.7033], ["O", 0.6292, 0.2683, 0.7545], ["Mg", 0.8589, 0.3298, 0.9263], ["O", 0.3762, 0.9249, 0.7163], ["O", 0.2419, 0.7748, 0.4905], ["O", 0.4818, 0.4865, 0.8953], ["O", 0.2343, 0.9595, 0.5539], ["O", 0.9672, 0.4162, 0.8855], ["Er", 0.5613, 0.5978, 0.7998], ["Mg", 0.1713, 0.6057, 0.6013], ["Mg", 0.341, 0.6222, 0.9033], ["Mg", 0.5533, 0.0212, 0.6163], ["Mg", 0.0648, 0.0792, 0.6783], ["Mg", 0.4029, 0.8776, 0.9185], ["O", 0.7798, 0.2417, 0.492], ["O", 0.9561, 0.3849, 0.7323], ["O", 0.3673, 0.6702, 0.6769], ["O", 0.0443, 0.8573, 0.8578], ["Mg", 0.3233, 0.0673, 0.598], ["O", 0.9841, 0.8055, 0.9582], ["Mg", 0.3119, 0.8372, 0.6553], ["Mg", 0.1951, 0.2373, 0.7485], ["Mg", 0.4712, 0.2967, 0.7835], ["O", 0.2643, 0.7912, 0.8963]]}, "definitions": "The barrier for holes is the channel's valence edge less the insulator's, and that for electrons is the insulator's conduction edge less the channel's. By our own rule, the glass's valence edge passes over one filled level for every 20 anions, which in oxides usually puts it 0.2 to 0.7 eV under the highest, and with nitrogen can put it further. Its conduction edge passes over up to as many empty levels that are spread over fewer than ten atoms.", "run_times": ["r²SCAN and HSE06 on the channel's crystal in our DFT code (8 atoms): 26 s on 16 vCPUs (Intel Xeon).", "melt, quench and vibrations of the glass with PET-MAD, 6 runs (127 atoms): 2,416 to 4,914 s each on 4 vCPUs (AMD EPYC).", "r²SCAN relaxation of the glass in our DFT code, 6 runs (127 atoms): 171 to 500 s each on 16 vCPUs (AMD EPYC, Intel Xeon).", "levels of the glass in our DFT code, once with HSE06 and twice with dielectric-dependent PBE0, 6 runs (127 atoms): 329 to 1,251 s each on 16 vCPUs (AMD EPYC, Intel Xeon).", "melt and quench of the insulator on the channel with PET-MAD, 10 runs (235 atoms): 672 to 1,534 s each on 16 vCPUs (AMD EPYC, Intel Xeon).", "r²SCAN relaxation of the stack in our DFT code, 10 runs (235 atoms): 161 to 289 s each on 16 vCPUs (AMD EPYC, Intel Xeon)."]}